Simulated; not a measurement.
{"formula": "Ti3Zn3N", "space_group": "Fd-3m", "property": "a calculation that gave no result", "of": {"calculation": "the phonons' Boltzmann equation", "settings": {"functional": "r2SCAN", "temperature": 300, "grain": 100}}, "method": {"name": "the phonons' Boltzmann equation, for the crystal as relaxed in r²SCAN", "program": "dft"}, "caution": "The crystal's structure or ground state is in some doubt; see the notes after the results.", "structure": {"origin_choice": 2, "cell": {"a": 11.4}, "sites": [["Ti", "48f", 0.4445, 0.125, 0.125], ["Zn", "16c", 0, 0, 0], ["Zn", "32e", 0.2089, 0.2089, 0.2089], ["N", "16d", 0.5, 0.5, 0.5]], "relaxed_in": "r²SCAN", "starting_structure": "a calculated one from the Materials Project"}, "ground_state": {"method": "r²SCAN", "program": "dft", "energy_above_hull_meV_per_atom": 0, "magnetic_order": "antiferromagnetic", "kind_of_order_is_decided_in_this_method": false}, "notes_on_the_results": {"notes": ["The conductivity isn't settled, since in 2 of the first 2 pairs of displaced supercells the electrons settled with other magnetic moments than the crystal's at rest. The supercells have other k-points and another smearing than the ground state, which can change a metal's moments too.", "The remaining notes are on the crystal's structure and ground state.", "The magnetic order is undecided, since the lowest states are too close to rank with confidence. DFT often gives a metal weak moments that the real one lacks, so this one's may not be real."]}, "run_times": {"this_calculation": ["Drawing of randomly displaced supercells: 1 s on 4 vCPUs (AMD EPYC).", "r²SCAN single point, 4 runs (spin-polarised): from 6.1 min (84 atoms, 18 k-points) to 18 min (140 atoms, 12 k-points) on 16 vCPUs (AMD EPYC), summing to 44 min.", "Together these used 12 vCPU-hours."]}}